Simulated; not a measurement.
{"formula": "CoIr", "space_group": "Pmmn", "property": "Bader charges", "method": {"name": "r²SCAN, with Bader's analysis of the density", "program": "our DFT code", "known_error": "In our tests on over 100 crystals, our DFT code's and VASP's mean charges of an element differed by 0.01 e in the median, and by about 0.3 e at most, in perchlorates, where our DFT code's match a calculation with all the electrons."}, "notes": ["A Bader charge is not an oxidation state: in a salt it's usually smaller, and in an alloy it also counts how the atoms share the space.", "Our own script averages the atoms' charges, and gives any maximum of the density on a bond between two like atoms of a non-metal or metalloid to those atoms.", "Electrons between the atoms, as in an electride, count as an atom's unless the density has a maximum there.", "The values leave out spin–orbit coupling.", "The remaining notes are on the crystal's structure and ground state.", "r²SCAN puts the magnetic metals Cr, Fe and Co too low in energy beside many of their compounds, so one that has been made can seem unstable, most of all where that element is among its competing phases.", "r²SCAN can give a metal moments that are too large, or that the real one lacks, and can choose the wrong order."], "caution": "The crystal's structure or ground state is in some doubt; see the notes after the results.", "structure": {"origin_choice": 2, "cell": {"a": 2.669, "b": 3.639, "c": 5.231}, "sites": [["Co", "2a", 0.25, 0.25, 0.1161], ["Ir", "2a", 0.25, 0.25, 0.6367]], "relaxed_in": "r²SCAN", "starting_structure": "a calculated one from the Alexandria database"}, "values": {"mean_charges_e": {"Co": 0.36, "Ir": -0.36}, "mean_basin_volumes_Å3": {"Co": 10.1, "Ir": 15.3}}, "ground_state": {"method": "r²SCAN", "program": "our DFT code", "energy_above_hull_meV_per_atom": 59, "magnetic_order": "antiferromagnetic"}, "notes_on_the_results": {"notes": ["The remaining notes are on the crystal's structure and ground state.", "Another structure of this formula, one from the Materials Project in space group P-6m2, lies 48 meV per atom below the crystal."]}, "run_times": {"this_property": ["Our DFT code, r²SCAN single point with Bader charges (8 atoms, 864 k-points, spin-polarised): 33 s on 16 vCPUs (Intel Xeon)."]}}